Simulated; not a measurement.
{"formula": "SrZr4(PO4)6", "space_group": "R-3", "property": "point defect", "of": {"defect": "interstitial Zr"}, "method": {"name": "HSE06 supercell at one k-point, with the atoms held where r²SCAN left them after a search in PBEsol, and corrected for its size", "program": "VASP 6.6.1, with our DFT code for the band gap and the permittivities, and pydefect 0.10.1 for the correction"}, "notes": ["Charges from +4 to 0 were calculated, in a supercell of 105 atoms whose images lie 9.3 Å apart. There, at one mean-value k-point, away from Γ, VASP relaxed 16 defect structures with PBEsol, and then, with r²SCAN, the best at each charge that the defect held. A relaxation stops, often at its first step in the second functional, once it is predicted to gain under 4 meV more in the first or 8 meV in the second, and that gain is counted. One that runs out of steps may have up to 50 meV left. The size correction (after Kumagai and Oba) uses a static permittivity of 8.9 to 11.9 by axis.", "VASP then ran HSE06 on five of the defect's structures and on the perfect cell, with the atoms held. Those are the states that were stable in r²SCAN or might become so, with any other spin that lay lowest in PBEsol but that neither of the two could hold, and the hybrid hasn't tested any other charge. The valence-band top is the perfect cell's highest level, moved by r²SCAN's step from its k-point to the true top, and the gap of 6.4 eV is HSE06's by our DFT code.", "Only its likeliest places were calculated, so a lower one may have been missed.", "The remaining notes are on the crystal's structure and ground state.", "The gap in r²SCAN is typically 20 to 30% too narrow, by our tests."], "caution": "Some of these results are doubtful; see the notes after them.", "values": {"stable_charges": null, "transition_levels": null}, "structure": {"cell": {"a": 8.738, "c": 23.458}, "sites": [["Sr", "3a", 0, 0, 0], ["Zr", "6c", 0, 0, 0.1496], ["Zr", "6c", 0, 0, 0.3559], ["P", "18f", 0.0083, 0.2907, 0.7476], ["O", "18f", 0.0025, 0.1822, 0.0881], ["O", "18f", 0.0035, 0.8086, 0.1972], ["O", "18f", 0.0568, 0.2201, 0.4029], ["O", "18f", 0.0652, 0.2187, 0.6975]], "relaxed_in": "r²SCAN", "starting_structure": "a calculated one from the Materials Project"}, "ground_state": {"method": "r²SCAN", "program": "our DFT code", "energy_above_hull_meV_per_atom": 0, "magnetic_order": "none"}, "notes_on_the_results": {"notes": ["Its levels in HSE06 aren't settled, since not every run finished soundly.", "Counting from the valence-band top, the study from r²SCAN's energies, in the same gap, has (+4/+3) at 2.57 eV; (+3/+2) at 3.57 eV; (+2/+1) at 5.11 eV; (+1/0) at 5.88 eV.", "These further numbers aren't settled. By HSE06's own states, at +4, +3, +2 and +1, (+4/+3) lies 2.52 eV above the valence-band top, (+3/+2) lies 2.80 eV below the conduction-band bottom and (+2/+1) lies 1.15 eV below the conduction-band bottom."], "on_the_method": {"known_error": "This sort of defect wasn't checked systematically, but donors' levels deeper than 0.1 eV were 0.3 eV from measured ones on average, and anion vacancies' 0.5 eV."}}, "run_times": {"this_property": ["Our DFT code, r²SCAN single point (35 atoms, 25 k-points): 13 s on 4 vCPUs (AMD EPYC).", "Our DFT code, HSE06 single point with band energies (35 atoms, 16 k-points, bands at 1 k-point): 96 s on 16 vCPUs (AMD EPYC).", "Our DFT code, r²SCAN single point with band energies (35 atoms, 50 k-points, bands at 4 k-points): 13 s on 16 vCPUs (AMD EPYC).", "Our DFT code, r²SCAN DFPT Γ-point phonons, permittivity and Born charges with their ground state (35 atoms, 25 k-points, further k-points of its own for the field's response): 83 s on 16 vCPUs (AMD EPYC).", "pydefect, finite-size charge corrections, 22 runs: 2 to 5 s each on 4 vCPUs (AMD EPYC), summing to 78 s.", "Its runs, timed or not, include those on the perfect crystal, and the semilocal search for the defect's structures."]}}